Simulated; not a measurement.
{"material": "amorphous La₂O₃", "defect": "Y in place of La", "method": "These results are calculated by density functional theory, in the hybrid HSE06 unless a key names another functional. The film is modelled by 6 periodic cells, with no surface, which were chosen from 9 for a low energy and a wide gap. First the learned potential PET-MAD-S 1.6 quenched them from the melt at about 400 K/ps, with springs to keep hot anions from pairing. r²SCAN then aged each by keeping whichever of over 100 local disturbances lowered it, and r²SCAN+rVV10 relaxed it to zero stress. Plain r²SCAN then relaxed its atoms once more. Each site is a random La atom of a cell. The film only relaxes about the defect, and isn't melted or annealed with it, so an impurity that was there during growth may be bonded otherwise. Our plane-wave PAW DFT code relaxed each charge at fixed volume and spin, first in r²SCAN (500 eV) from distorted starts and from the neighbouring charges' structures, and then in HSE06 (450 eV) from the best of those, at Γ. Spin–orbit coupling and zero-point motion are left out. Charged cells have Kumagai and Oba's correction, and vertical levels that of Gake et al., both in our own code, with the film's dielectric constants from perturbation theory in r²SCAN, at Γ in one to three of its cells.", "known_error": "In our tests, mostly on vacancies, H and main-group guests in oxides and nitrides, a site's thermodynamic level in HSE06 moved by 0.05 eV in VASP at the same structures (root mean square), by 0.2 in a cell four times as large, and by 0.2 with 60% more starts, which moved a mean of six sites by 0.1. Most hardly moved, and a few by 1 eV or more. Those starts moved HSE06's vertical levels by 0.4 eV, and formation energies in both HSE06 and r²SCAN by 0.2, apart from two sites in Si₃N₄. Where we compared them, HSE06's gaps of such cells lay from about 1.5 eV under measured ones (SiO₂ and AlN) to about 1 over (Nb₂O₅), so whether a level near an edge is in a real film's gap isn't settled.", "check_against_measurements": "In HSE06, eleven vertical levels in amorphous oxides were 0.9 eV from measured absorption, photoemission and detrapping energies (root mean square), which misses our bar of 0.6, though an absorption also has the attraction that these leave out. The error in a change was 1.2 eV, against 2.1 for predicting none. HSE06's thermodynamic levels in two silicate glasses failed against redox potentials in melts: under 80% of pairs were in order, and changes were worse than predicting none. A melt compensates each charge and these cells don't, and the errors follow the defect's charge, by about 1 eV for each unit.", "definitions": "A level is the Fermi level at which two relaxed charges are equal in energy, whatever barrier lies between them. A vertical level keeps the atoms of its first charge, and has no attraction between electron and hole. Each method's edges are its own highest filled and lowest empty levels of the same cell with nothing added. They can be tail states, and they and the film's own traps can lie on the miscoordinated atoms that a fast quench leaves. U is the level at which a charge gains an electron less that at which it loses one. It is given only at sites where every carrier is on or beside the defect, and the spin on the Y changes in both steps with no bond between anions made or broken, so its mean needn't be the difference of the mean levels. A carrier counts as spread if under about half of it lies in a sphere of 15 atoms' volume. So small a cell can't hold a shallow, hydrogen-like state. A state with no unpaired electron is spin-restricted. Each method has its own state of each charge, which is the lowest that it found, except that one with a spread carrier has to be 0.7 eV lower to count, and one with a carrier trapped elsewhere 0.5 eV. Charges that weren't tried can be lower, as the film itself can trap further carriers. A bond is any contact within 0.45 Å of the covalent radii's sum that no third atom bridges at over 80°. Formation energies have the Fermi level at the method's own valence edge, and exchange atoms with hcp Y and double hcp La. They leave out what the glass itself gained, where undoing the defect shows a gain. If the Y held all the change, its formal valence would be the charge plus 3. An atom's spin or share is that in its Voronoi cell.", "charges_tried": ["+1", "0", "−1"], "site": "5 of 6", "place_angstrom": [3.89, 10.97, 7.68], "bonds_of_the_La_that_was_there_in_r2scan": "O at 2.38, O at 2.40, O at 2.47, O at 2.48, O at 2.51, O at 2.55, O at 2.65 Å", "the_host_cells_atoms_by_number_of_bonds_in_r2scan": {"La": {"5": 8, "6": 17, "7": 15, "8": 2}, "O": {"3": 3, "4": 47, "5": 12, "6": 1}}, "structure_before_relaxing_made_from_the_r2scan_host": {"lattice_angstrom": [[12.421, 0.421, 0.186], [0.425, 12.312, 0.241], [0.185, 0.238, 12.143]], "positions_angstrom": {"La1": [4.16, 7.69, 5.84], "La2": [9.65, 11.9, 9.86], "La3": [10.95, 7.91, 4.19], "La4": [7.41, 8.99, 4.88], "La5": [1.46, 9.87, 4.12], "La6": [0.98, 8.54, 7.6], "La7": [1.62, 6.64, 2.17], "La8": [3.49, 9.17, 10.96], "La9": [10.35, 8.55, 9.67], "La10": [2.48, 11.75, 0.96], "La11": [0.43, 1.17, 6.45], "La12": [2.88, 1.97, 9.9], "La13": [11.09, 0.85, 3.43], "La14": [5.96, 11.67, 10.76], "La15": [8.38, 11.49, 2.75], "La16": [4.83, 6.02, 12.04], "La17": [8.47, 5.75, 6.68], "La18": [6.52, 2.39, 9.13], "La19": [6.88, 8.6, 8.55], "La20": [10.77, 6.17, 0.32], "La21": [4.8, 8.68, 2.32], "La22": [4.47, 5.54, 8.35], "La23": [11.04, 4.44, 4.1], "La24": [4.81, 12.5, 3.65], "La25": [1.34, 4.95, 6.2], "La26": [11.62, 10.38, 1.04], "La27": [1.58, 5.58, 10.2], "La28": [1.01, 11.6, 9.94], "La29": [7.2, 2.44, 3.92], "La30": [7.65, 8.65, 12.23], "La31": [7.83, 6.08, 2.73], "La32": [10.48, 10.85, 6.29], "La33": [9.29, 2.31, 6.63], "La34": [1.57, 3.12, 1.08], "La35": [8.09, 5.39, 10.48], "La36": [11.13, 4.41, 8.86], "La37": [4.08, 2.4, 6.28], "La38": [5.24, 2.47, 0.69], "La39": [7.07, 12.0, 6.69], "La40": [11.02, 2.14, 12.18], "La41": [4.62, 4.96, 3.65], "O42": [3.0, 7.71, 3.79], "O43": [6.21, 4.19, 10.94], "O44": [0.93, 1.55, 11.61], "O45": [8.65, 6.51, 12.48], "O46": [6.22, 6.57, 7.38], "O47": [10.91, 5.13, 6.61], "O48": [0.17, 11.58, 5.33], "O49": [8.94, 6.93, 8.77], "O50": [10.26, 6.12, 2.58], "O51": [5.58, 9.43, 6.55], "O52": [8.47, 3.92, 8.38], "O53": [4.4, 3.28, 8.46], "O54": [2.92, 3.92, 11.28], "O55": [3.86, 4.99, 5.91], "O56": [12.84, 6.0, 4.26], "O57": [6.54, 7.21, 10.6], "O58": [2.16, 9.82, 9.03], "O59": [6.74, 2.1, 6.32], "O60": [6.37, 0.97, 2.03], "O61": [1.81, 2.81, 5.64], "O62": [5.86, 7.16, 4.21], "O63": [1.36, 10.24, 11.85], "O64": [5.23, 9.75, 0.22], "O65": [5.13, 9.86, 9.39], "O66": [8.86, 0.67, 4.42], "O67": [4.46, 12.48, 5.9], "O68": [12.52, 8.84, 2.68], "O69": [11.47, 10.37, 8.65], "O70": [3.43, 11.86, 10.85], "O71": [0.65, 5.27, 0.39], "O72": [5.96, 6.87, 1.39], "O73": [3.56, 6.82, 10.21], "O74": [2.58, 9.47, 6.21], "O75": [9.76, 10.01, 4.17], "O76": [1.96, 0.55, 8.1], "O77": [4.83, 2.62, 4.08], "O78": [1.05, 4.01, 8.54], "O79": [11.15, 2.11, 8.19], "O80": [6.52, 4.14, 2.39], "O81": [6.75, 11.35, 4.43], "O82": [8.04, 13.15, 10.68], "O83": [10.39, 4.28, 11.19], "O84": [0.61, 11.32, 2.32], "O85": [4.95, 1.61, 10.93], "O86": [12.11, 9.07, 5.85], "O87": [11.63, 2.87, 2.13], "O88": [8.2, 9.97, 10.22], "O89": [8.64, 4.17, 4.69], "O90": [7.45, 9.22, 2.36], "O91": [10.29, 12.47, 1.75], "O92": [10.29, 8.6, -0.15], "O93": [3.28, 4.7, 1.86], "O94": [2.38, 6.64, 7.57], "O95": [11.16, 2.42, 5.19], "O96": [3.21, 1.4, 1.52], "O97": [11.44, 12.35, 11.29], "O98": [5.79, 12.6, 8.54], "O99": [9.22, 12.53, 7.67], "O100": [3.27, 7.61, 0.82], "O101": [3.46, 10.71, 2.91], "O102": [8.82, 7.14, 4.86], "O103": [11.84, 6.82, 9.96], "O104": [8.43, 9.8, 6.94], "Y105": [3.89, 10.97, 7.68]}}, "gap_in_hse06_ev": 4.7, "gap_in_r2scan_ev": 3.69, "levels": [{"charges": "+1/0", "above_valence_edge_in_hse06_ev": 0.72, "below_conduction_edge_in_hse06_ev": 3.98, "above_valence_edge_in_r2scan_ev": 0.13, "notes_on_hse06": ["Here the spin changes on the atoms beside the Y, and hardly on the Y itself."]}, {"charges": "0/−1", "above_valence_edge_in_hse06_ev": 4.32, "below_conduction_edge_in_hse06_ev": 0.37, "above_valence_edge_in_r2scan_ev": 3.5, "notes_on_hse06": ["Here a carrier lies mainly on the film's atoms beyond the defect's first neighbours at charge −1, in a trap that the film has anyway or that the defect made."]}], "vertical_levels": [{"from_charge": "+1", "to_charge": "0", "above_valence_edge_in_hse06_ev": 2.44, "below_conduction_edge_in_hse06_ev": 2.25}], "states_in_hse06": [{"charge": "+1", "unpaired_electrons": 1, "carriers": "on or beside the defect", "lowest_of_the_charges_tried_at_fermi_levels": "below 0.72 eV", "formation_energy_in_r2scan_ev": -0.33, "correction_included_in_hse06_ev": -0.02, "bonds_of_the_added_Y": "O at 2.29, O at 2.31, O at 2.37, O at 2.37, O at 2.41, O at 2.42, O at 2.56 Å", "atoms_with_most_spin": [{"atom": "O70", "spin": 0.63, "from_the_added_atom_angstrom": 3.0, "bonds": "La at 2.48, La at 2.49, La at 2.67, La at 2.67, La at 2.91 Å"}, {"atom": "O76", "spin": 0.32, "from_the_added_atom_angstrom": 2.4, "bonds": "Y at 2.42, La at 2.43, La at 2.46, La at 2.55 Å"}], "other_minima": [{"uncorrected_energy_over_this_in_hse06_ev": 0.1, "unpaired_electrons": 1}, {"uncorrected_energy_over_this_in_hse06_ev": 0.19, "unpaired_electrons": 1}], "unpaired_electrons_tried_in_either_method": [1], "starts": {"HSE06": 3, "r²SCAN": 8}, "largest_force_ev_per_angstrom": 0.042, "relaxed_positions_of_atoms_that_moved_over_0.15_angstrom": {"La1": [4.15, 7.83, 5.76], "La8": [3.36, 9.14, 10.84], "La12": [2.79, 2.16, 9.88], "La21": [4.74, 8.77, 2.19], "La22": [4.42, 5.59, 8.2], "La28": [0.89, 11.57, 9.81], "La30": [7.84, 8.59, 12.23], "O42": [2.98, 7.87, 3.72], "O62": [5.82, 7.3, 4.15], "O64": [4.46, 10.24, 0.22], "O67": [4.35, 12.4, 5.97], "O70": [3.25, 12.02, 10.44], "O72": [6.01, 7.0, 1.33], "O74": [2.62, 9.61, 6.19], "O78": [1.16, 4.02, 8.71], "O79": [11.3, 2.08, 8.18], "O80": [6.53, 4.2, 2.55], "O89": [8.7, 4.1, 4.85], "O90": [7.28, 9.48, 2.14], "O94": [2.36, 6.73, 7.42]}}, {"charge": "0", "unpaired_electrons": 0, "lowest_of_the_charges_tried_at_fermi_levels": "above 0.72 eV and below 4.32 eV", "formation_energy_in_r2scan_ev": -0.2, "bonds_of_the_added_Y": "O at 2.28, O at 2.28, O at 2.34, O at 2.35, O at 2.42, O at 2.46, O at 2.56 Å", "unpaired_electrons_tried_in_either_method": [0], "starts": {"HSE06": 1, "r²SCAN": 9}, "largest_force_ev_per_angstrom": 0.035, "relaxed_positions_of_atoms_that_moved_over_0.15_angstrom": {"La37": [4.04, 2.29, 6.36], "O58": [2.23, 9.94, 8.97], "O74": [2.62, 9.63, 6.21], "O82": [8.0, 13.06, 10.52], "O89": [8.67, 4.1, 4.83], "O94": [2.35, 6.75, 7.45], "O98": [5.64, 12.65, 8.51]}}, {"charge": "−1", "unpaired_electrons": 1, "carriers": "some trapped elsewhere in the film", "lowest_of_the_charges_tried_at_fermi_levels": "above 4.32 eV", "formation_energy_in_r2scan_ev": 3.3, "correction_included_in_hse06_ev": 0.13, "bonds_of_the_added_Y": "O at 2.27, O at 2.28, O at 2.34, O at 2.35, O at 2.42, O at 2.46, O at 2.57 Å", "atoms_with_most_spin": [{"atom": "La29", "spin": 0.14, "from_the_added_atom_angstrom": 6.4, "bonds": "O at 2.37, O at 2.37, O at 2.42, O at 2.50, O at 2.52, O at 2.56 Å"}, {"atom": "La40", "spin": 0.13, "from_the_added_atom_angstrom": 7.4, "bonds": "O at 2.39, O at 2.40, O at 2.42, O at 2.47, O at 2.61 Å"}], "unpaired_electrons_tried_in_either_method": [1], "starts": {"HSE06": 2, "r²SCAN": 8}, "largest_force_ev_per_angstrom": 0.026, "relaxed_positions_of_atoms_that_moved_over_0.15_angstrom": {"La6": [1.0, 8.68, 7.55], "La22": [4.39, 5.58, 8.22], "La28": [1.12, 11.75, 9.99], "O42": [2.91, 7.84, 3.77], "O58": [2.2, 9.99, 8.97], "O69": [11.38, 10.26, 8.59], "O74": [2.6, 9.65, 6.22], "O80": [6.46, 4.18, 2.56], "O82": [8.0, 13.07, 10.56], "O87": [11.86, 2.84, 2.16], "O89": [8.67, 4.07, 4.92], "O91": [10.34, 12.26, 1.76], "O94": [2.32, 6.76, 7.44]}}]}